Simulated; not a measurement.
{"formula": "TaNb2Si2", "space_group": "P4/mbm", "property": "relaxed structure and formation energy", "method": {"name": "r²SCAN", "program": "dft", "known_error": "On alloys and other crystals with few anions or none in our tests, it missed measured formation enthalpies by 0.05 eV per atom and volumes by 1.5% on average. Its competing phases and elements may have used one too. Put on one zero, their energies agreed within 0.13 meV per atom in nine of ten, but about one magnetic run in fifty ended in another state."}, "notes": ["A learned potential took the relaxation's first steps, and DFT finished it. No distortion of lower symmetry was looked for, except any that an order of spins or orbitals brings, so the crystal may be unstable against one.", "The values with spin–orbit coupling rest on a further run, with no atom moved. All the others leave it out.", "The hull is built from a list of measured and predicted phases of these elements, in the same method. Most of those were relaxed by a learned potential and then loosely by DFT, which in a few left the potential's cell as it was.", "In our tests the cohesive energies of 22 transition metals missed by 0.4 eV per atom on average, and a compound carries its elements' errors in proportion.", "The states at the Fermi level are averaged over about 0.1 eV.", "The formation energy is relative to bcc Ta, bcc Nb and diamond Si.", "Our list of phases has no other structure of this formula, so none was compared."], "structure": {"cell": {"a": 6.711, "c": 3.499}, "sites": [["Ta", "2a", 0, 0, 0], ["Nb", "4h", 0.1721, 0.6721, 0.5], ["Si", "4g", 0.3726, 0.8726, 0]], "relaxed_in": "r²SCAN", "before_relaxation": {"source": "a calculated one from the Alexandria database", "space_group": "P4/mbm", "cell": {"a": 6.747, "c": 3.511}, "sites": [["Ta", "2a", 0, 0, 0], ["Nb", "4h", 0.1716, 0.6716, 0.5], ["Si", "4g", 0.3721, 0.8721, 0]]}}, "values": {"formation_energy_eV_per_atom": -0.694, "energy_above_hull_meV_per_atom": 13, "cohesive_energy_eV_per_atom": 6.72, "band_gap_eV": 0.0, "states_at_fermi_level_per_eV_per_atom": 0.59, "unenhanced_sommerfeld_coefficient_mJ_per_K2_per_mol_of_atoms": 1.38, "density_g_per_cm3": 8.91, "volume_Å3_per_atom": 15.76, "magnetic_order": "none", "formation_energy_with_spin_orbit_eV_per_atom": -0.698, "band_gap_with_spin_orbit_eV": 0.0, "states_at_fermi_level_with_spin_orbit_per_eV_per_atom": 0.5, "dimensions_of_bonding": 3, "is_polar": false, "nearest_neighbours_Å": {"Si–Si": 2.42, "Nb–Si": 2.58, "Ta–Si": 2.64}, "neighbours": {"Ta": "4 Si at 2.64 Å, 8 Nb at 3.04 Å and 2 Ta at 3.50 Å", "Nb": "6 Si (2 at 2.58 and 4 at 2.68 Å), 4 Ta at 3.04 Å and 7 Nb (1 at 3.27, 2 at 3.50 and 4 at 3.51 Å)", "Si": "1 Si at 2.42 Å, 6 Nb (2 at 2.58 and 4 at 2.68 Å) and 2 Ta at 2.64 Å"}, "lowest_mixture_of_other_formulas": [{"formula": "TaNb4Si3", "space_group": "I4/mcm", "share_of_atoms": 0.743, "formation_energy_eV_per_atom": -0.736, "structure_is_from": "our own calculations"}, {"formula": "Ta5Si3", "space_group": "I4/mcm", "share_of_atoms": 0.171, "formation_energy_eV_per_atom": -0.669, "structure_is_from": "the Materials Project"}, {"formula": "NbSi2", "space_group": "P6_422", "share_of_atoms": 0.086, "formation_energy_eV_per_atom": -0.535, "structure_is_from": "the Materials Project"}], "energy_above_that_mixture_meV_per_atom": 13}, "notes_on_the_results": {"notes": ["The relaxed crystal is itself among the listed phases, one from Alexandria.", "No lower state came from starting with parallel or opposed spins."]}, "run_times": {"relaxation_and_ground_state": ["The learned potential PET-MAD, first guess at the structure, which DFT may not use (10 atoms): 10 s on 4 vCPUs (AMD EPYC).", "r²SCAN single point, 9 runs: from 7 s (10 atoms, 192 k-points, light settings) to 25 s (20 atoms, 96 k-points, spin-polarised, light settings) on 4 vCPUs (AMD EPYC), summing to 2.2 min.", "r²SCAN single point, 2 runs (20 atoms, 96 k-points, spin-polarised, light settings): 12 to 16 s each on 16 vCPUs (AMD EPYC).", "r²SCAN relaxation (10 atoms, 224 k-points, 6 steps): 17 s on 4 vCPUs (AMD EPYC).", "r²SCAN single point with band energies (10 atoms, 300 k-points, bands at 158 k-points): 12 s on 16 vCPUs (AMD EPYC).", "r²SCAN single point with density of states (10 atoms, 108 k-points, 864-point k-mesh for the density of states): 17 s on 4 vCPUs (AMD EPYC).", "r²SCAN+SOC single point with density of states (10 atoms, 108 k-points, 864-point k-mesh for the density of states): 18 s on 16 vCPUs (AMD EPYC).", "Together these used 27 vCPU-minutes."]}}